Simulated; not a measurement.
{"formula": "Li2Ce2Ge3", "space_group": "Cmcm", "property": "altermagnetism and spin splitting", "method": {"name": "r²SCAN", "program": "dft", "known_error": "Its classing of a given order agreed with a second analysis for all 137 antiferromagnets in our tests, so it is as sure as the calculated order and structure."}, "notes": ["The remaining notes are on the crystal's structure and ground state.", "r²SCAN leaves the 4f electron of trivalent Ce at the Fermi level, which can make an insulator a metal. A partly filled 4f shell has several states in r²SCAN, and a calculation can end in one that is up to 0.1 eV per atom above the lowest.", "r²SCAN can give a metal moments that are too large, or that the real one lacks, and can choose the wrong order."], "caution": "The crystal's structure or ground state is in some doubt; see the notes after the results.", "values": {"is_altermagnet": false, "largest_spin_moment_within_a_sphere_μB": 0.99}, "structure": {"cell": {"a": 4.498, "b": 18.804, "c": 6.949}, "sites": [["Li", "8f", 0, 0.1903, 0.0614], ["Ce", "4c", 0, 0.3413, 0.25], ["Ce", "4c", 0, 0.5521, 0.25], ["Ge", "4c", 0, 0.7202, 0.25], ["Ge", "8f", 0, 0.0612, 0.5689]], "relaxed_in": "r²SCAN", "starting_structure": "a measured one from the Crystallography Open Database"}, "ground_state": {"method": "r²SCAN", "program": "dft", "energy_above_hull_meV_per_atom": 0, "magnetic_order": "antiferromagnetic", "kind_of_order_is_decided_in_this_method": false}, "notes_on_the_results": {"notes": ["In the calculated order, spins are parallel out to 3.96 Å, and opposed in half of the Ce2–Ce2 pairs at 3.99 Å and in half of the Ce1–Ce2 pairs at 4.01 Å. An element's sites are numbered as they come in the structure. The real crystal's pattern can be another.", "It isn't an altermagnet, since a translation takes one spin's atoms to the other's, which makes the two spins' bands the same at every k-point. None of the orders that were searched is one.", "The remaining notes are on the crystal's structure and ground state.", "The magnetic order is undecided, since the states that were compared may fill their orbitals differently.", "In its magnetic order, a distortion shifts atoms by up to 0.02 Å, which is averaged out in the structure that is given."]}}